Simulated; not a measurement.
{"property": "migration barrier, by several methods", "host": "GeO2", "host_structure": "rutile", "defect": "interstitial W", "charge": 6, "unpaired_electrons": 0, "definition": "The highest point of the lowest path that was found on which the guest can travel without end in at least one direction, counted from the defect's lowest form (a form is a relaxed local minimum), at a fixed charge and spin. As for diffusion in equilibrium, the path needn't pass through that form, though a guest that starts there has to get out of it first. The guest may take a host atom's site while that atom stays beside it (within 3.3 Å for the lowest form, unless the path has a lower one, and about 4.7 Å on the way, or 0.3 Å more in the larger cell). It leaves out the energy to form the defect, and any trapping at others. That path is r²SCAN's, for travel along [0 0 1]. A rough first look in r²SCAN tried the charges +6, +5, +4, +3 and +2. This one was taken as the lowest of those over part of the gap. It needn't be the stable one at a given Fermi level.", "in_every_method": "The structures are r²SCAN's, in fixed supercells on the host's r²SCAN lattice, and the other methods' values are at those. A method shares the doubts of those that it builds on. There is no zero-point, thermal or spin–orbit term, and the two functionals have no added dispersion term. The values are for supercells with no spin polarisation, and a state with opposite moments on two parts of the defect can be lower. A charged cell has a uniform background, and no correction, which would nearly cancel in a barrier.", "check_against_measurements": "The only measured barriers of interstitials in oxides were of H, Li and He in TiO₂, SnO₂ and In₂O₃. The methods agreed far better with each other than with those. The search can miss a lower form or path, which no later method would mend, and a measured barrier can include trapping or be along a harder direction.", "methods": [{"method": "r²SCAN", "program": "dft", "how": "Plane-wave PAW DFT, on the host's r²SCAN lattice, with the supercell fixed and all atoms free. Forms were relaxed from many starts and joined by climbing-image elastic bands, in r²SCAN at 420 eV, in 96 sites with one mean-value k-point. The search then went on from its low forms and hops in 288 sites with one mean-value k-point. In all it took 137 relaxations and 109 bands in r²SCAN. r²SCAN's barrier is from single points on the deciding structures, at 520 eV with 2×2×2 k-points. Those runs were made earlier, and aren't among the times below.", "known_error": "It missed 5 measured barriers in oxides by 0.42 eV on average (at worst 1.16 too low).", "doubts": ["Some of these results are doubtful; see the notes after them."], "barrier_eV": 1.86, "notes_on_the_results": {"doubts": ["r²SCAN's barrier changed by -0.87 eV from the smaller supercell to the larger, so it may not be converged in the cell's size.", "In r²SCAN a form with the displaced host atom further from the guest, or the host further rearranged, lies up to 0.9 eV below the lowest compact form. It isn't the zero here, so the barrier may be too low by that much, or the defect may break up before it travels."]}}, {"method": "HSE06", "program": "dft", "how": "r²SCAN's value, plus the change from r²SCAN to HSE06 in self-consistent single points, in 96 sites at 520 eV with one mean-value k-point.", "known_error": "It missed 5 measured barriers in oxides by 0.44 eV on average (at worst 1.17 too low).", "barrier_eV": 1.82}, {"method": "RPA+ on r²SCAN's orbitals", "program": "dft", "how": "r²SCAN's value, plus the change from r²SCAN to exact exchange with random-phase correlation and a local short-range correction, evaluated once on r²SCAN's orbitals. That is for the whole cell of 96 sites at 500 eV, without the cores' correlation, at the one k-point (½, ½, 0).", "known_error": "It missed 5 measured barriers in oxides by 0.47 eV on average (at worst 1.16 too low). Another k-point moved its change by up to 0.24 eV in a test with a small gap, and by 0.03 or less in four others.", "barrier_eV": 1.78, "each_run_with_its_scf": ["27.8 minutes on 32 vCPUs, with 28 GiB", "27.2 minutes on 32 vCPUs, with 28 GiB"]}, {"method": "RPA+ on HSE06's orbitals", "program": "dft", "how": "HSE06's value, plus the change from HSE06 to exact exchange with random-phase correlation and a local short-range correction, evaluated once on HSE06's orbitals. That is for the whole cell of 96 sites at 500 eV, without the cores' correlation, at the one k-point (½, ½, 0).", "known_error": "It missed 5 measured barriers in oxides by 0.47 eV on average (at worst 1.16 too low). Other k-points moved its change by up to 0.05 eV in five hops in Si and Ge.", "barrier_eV": 1.81, "each_run_with_its_scf": ["36.2 minutes on 32 vCPUs, with 40 GiB", "34.9 minutes on 32 vCPUs, with 40 GiB"]}, {"method": "CCSD(T) embedded in RPA+", "program": "dft", "how": "The value in RPA+ on HSE06's orbitals, plus the change when coupled cluster with singles, doubles and perturbative triples replaces it for a region around the defect, in the same cell and at the same k-point. It keeps about 8 to 11 virtual natural orbitals for each occupied one, with an MP2 correction for more. The rest of the crystal stays in RPA+.", "known_error": "It missed 5 measured barriers in oxides by 0.46 eV on average (at worst 1.13 too low). A larger region or more virtual orbitals moved it by up to 0.03 eV in five simple closed-shell hops.", "why_null": "It wasn't run, since a region of whole shells, with all the nearest neighbours of the atoms that change, would have over about 48 occupied orbitals, the limit that was set for these machines' memory.", "barrier_eV": null}], "structures": {"about": "r²SCAN's places in the smaller cell, in Å, of the atoms near the change, at the minimum and then at the saddle, where like atoms are paired by nearness. The saddle needn't lie beside the minimum, so the arrows needn't show a single hop, and an atom's periodic image may be nearer to the guest than the place that is shown.", "unit_cell_ang": [[4.41, 0.0, 0.0], [0.0, 4.41, 0.0], [0.0, 0.0, 2.87]], "supercell_ang": [[0.0, 8.821, 5.74], [8.821, 0.0, -5.74], [0.0, 8.821, -5.74]], "atoms": ["W 0.00 0.00 0.00 → 1.56 -0.19 0.13", "Ge 1.95 -2.40 1.40 → 2.10 -3.25 1.36", "Ge -2.42 0.26 -1.60 → -1.83 -0.32 -0.08", "Ge -2.71 3.49 -1.52 → -2.52 2.18 -1.57", "O -1.01 3.40 -1.54 → -1.17 3.45 -1.49", "O -1.65 1.10 -0.16 → -1.57 1.36 -0.10", "O 0.57 -3.65 1.30 → 0.46 -3.74 1.32", "O -4.04 0.81 -1.53 → -3.76 0.71 -1.48", "O 2.77 -3.22 2.80 → 2.92 -3.11 2.86", "O -3.42 2.98 -0.02 → -3.40 2.90 -0.07", "O -3.40 2.98 -3.03 → -3.37 2.92 -2.99", "O 2.76 -3.17 -0.11 → 2.86 -3.17 -0.21", "O -1.06 -1.00 1.29 → -1.23 -1.04 1.39", "O 1.10 -1.47 -0.11 → 0.88 -1.76 -0.25", "O -1.11 -1.00 -1.54 → -1.24 -1.02 -1.58", "O -1.62 1.07 -2.98 → -1.58 1.25 -2.90", "O 0.58 0.83 1.48 → 0.65 0.73 1.37", "O -3.26 -1.36 -0.19 → -3.28 -1.42 -0.11", "O -3.74 5.01 -1.54 → -3.79 5.11 -1.54", "O 0.57 0.69 -1.62 → 0.80 0.64 -1.42", "O 1.05 -1.46 2.76 → 1.03 -1.48 2.71", "O 3.24 -1.03 1.31 → 3.11 -0.80 1.14", "O 2.66 1.15 -0.08 → 2.84 1.32 -0.11", "O 3.23 -5.40 1.38 → 3.07 -5.13 1.35", "O -3.25 -1.33 -2.86 → -3.43 -1.53 -3.00", "O 3.27 -1.02 -1.53 → 3.12 -0.88 -1.43", "O -3.86 0.73 1.31 → -3.75 0.67 1.29", "O -1.67 5.55 -0.13 → -1.61 5.65 -0.09", "Ge -2.50 -2.35 1.34 → -2.52 -2.49 1.42", "Ge -2.52 -2.53 -1.53 → -2.52 -2.48 -1.62", "Ge -4.83 4.32 -3.04 → -4.67 4.29 -2.95", "Ge -0.16 -0.21 -3.12 → -0.29 -0.15 -2.95", "Ge 3.95 -4.52 -0.01 → 4.21 -4.57 -0.15", "O -1.64 5.60 -2.96 → -1.63 5.61 -2.94", "Ge 1.91 -2.34 4.22 → 1.84 -2.24 4.17", "Ge 4.13 -0.14 -0.11 → 4.39 -0.14 -0.12", "Ge -2.48 2.05 -4.41 → -2.47 2.08 -4.40", "O -5.56 3.45 -1.53 → -5.57 3.45 -1.54", "Ge -4.88 -0.13 -3.01 → -4.68 -0.07 -2.94", "Ge 4.14 -4.56 2.77 → 4.23 -4.56 2.78", "Ge 1.99 2.20 1.35 → 1.99 2.35 1.40", "O -1.65 -3.22 -0.08 → -1.65 -3.20 -0.11", "Ge -0.32 -0.16 2.87 → -0.30 -0.19 2.85", "Ge -4.86 -0.13 -0.06 → -4.84 -0.03 -0.09", "O 4.92 -3.63 1.36 → 5.01 -3.71 1.32", "Ge -2.52 2.06 1.36 → -2.48 2.16 1.38", "Ge 1.94 -2.38 -1.57 → 1.88 -2.52 -1.67", "Ge 2.03 2.15 -1.55 → 1.97 2.24 -1.59", "Ge -0.19 4.32 -0.06 → -0.27 4.34 -0.10", "Ge -0.18 -4.50 2.73 → -0.36 -4.58 2.81", "O 1.06 2.90 -0.11 → 1.08 2.96 -0.10", "Ge -2.44 6.57 -1.53 → -2.47 6.47 -1.53", "O -3.90 0.73 -4.38 → -3.79 0.70 -4.38", "O 1.08 -5.89 2.79 → 1.00 -5.89 2.77", "O 1.07 -5.86 -0.09 → 1.00 -5.89 -0.09", "O 0.59 -3.66 4.21 → 0.59 -3.70 4.17", "Ge -0.29 -4.58 -0.10 → -0.39 -4.62 -0.14", "O -1.65 1.17 2.76 → -1.60 1.22 2.74", "O -1.12 3.37 1.30 → -1.15 3.45 1.32", "O -1.12 3.39 -4.36 → -1.20 3.42 -4.39", "O 2.73 1.25 2.76 → 2.81 1.30 2.76"]}, "run_times": ["r²SCAN single point, in the DFT code, 2 runs (97 atoms): 11 s each on 16 vCPUs (AMD EPYC).", "HSE06 single point, in the DFT code, 2 runs (97 atoms): 53 to 64 s each on 16 vCPUs (AMD EPYC).", "RPA+ single point on r²SCAN's orbitals, in the DFT code, 2 runs (97 atoms): 1,636 to 1,670 s each on 32 vCPUs (AMD EPYC).", "RPA+ single point on HSE06's orbitals, in the DFT code, 2 runs (97 atoms): 2,098 to 2,171 s each on 32 vCPUs (AMD EPYC)."]}